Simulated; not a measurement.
{"series": "on TiN(111), with a full layer of NH in the places of the next N: a precursor of Zr binds at N–H and loses NMe₂ as HNMe₂", "what_changes": "the rest of the precursor", "about": "These values are gathered from the members' own records, and the series may have further members that aren't given here. A pair of members is compared in the methods that have both. The methods disagree on it if two put it in opposite orders, each by more than any stated margin, and it's otherwise too close to tell if one is within that margin. Signs are counted likewise. A percentage is null where the mean size is within the margin. Agreement between methods doesn't show that they're right.", "quantities": [{"quantity": "the barrier from the lowest earlier minimum on the surface to the saddle, in eV", "methods_and_checks": ["Plane-wave PAW DFT on slabs in the DFT code, with no zero-point terms. A learned potential proposed the structures, r²SCAN+rVV10 converged them, and any other method is a single point on those. This sort of step missed our check against measurements. Against 4 measured apparent activation energies, of silanes with silica's OH and of water with Al–CH₃, with zero-point terms added, r²SCAN+rVV10 was off by 0.27 eV on average (31% of their mean size), and too low in 2. On the same structures the error was 0.26 eV (30%) in HSE06-D3(BJ), 0.28 eV (33%) in rev-vdW-DF2, 0.48 eV (56%) in RPBE. Of 5 differences over 0.3 eV between those cases, r²SCAN+rVV10 had the right sign in 3, and was off by 0.45 eV (55%) on average. One reference was measured in supercritical CO₂, and one is our slope through two measured rates. No barrier of a metal precursor, or on a nitride, was checked. As a rough test of energies, one molecule's ligand exchanges in r²SCAN+rVV10 released this share of a whole cycle's measured heat, which includes the film's condensation: 72% for Al₂O₃. RPBE has no dispersion term, so can put a state that dispersion binds, as it does a large adsorbed molecule, far too high. The methods' agreement is therefore also counted without it."], "members": [{"member": "Zr(NMe₂)₄", "note": "Its own record lists a doubt.", "r²SCAN+rVV10": 0.45, "rev-vdW-DF2": 0.57, "RPBE": 1.94}, {"member": "ZrCp(NMe₂)₃", "note": "Its own record lists a doubt.", "r²SCAN+rVV10": 1.47, "rev-vdW-DF2": 1.59, "RPBE": 2.71}], "agreement": {"margin": 0.03, "all methods but RPBE": {"on_each_member's_sign": {"agree": 2, "disagree": 0}, "on_each_pair's_order": {"agree": 1, "disagree": 0}}, "all methods": {"on_each_member's_sign": {"agree": 2, "disagree": 0}, "on_each_pair's_order": {"agree": 1, "disagree": 0}}, "rev-vdW-DF2 against r²SCAN+rVV10": {"on_each_member's_sign": {"agree": 2, "disagree": 0}, "on_each_pair's_order": {"agree": 1, "disagree": 0}, "mean_difference": 0.12, "mean_absolute_difference_as_percent_of_the_mean_size": 12.5, "mean_absolute_difference_in_changes_between_members_as_percent_of_their_mean_size": 0.0}, "RPBE against r²SCAN+rVV10": {"on_each_member's_sign": {"agree": 2, "disagree": 0}, "on_each_pair's_order": {"agree": 1, "disagree": 0}, "mean_difference": 1.36, "mean_absolute_difference_as_percent_of_the_mean_size": 142.2, "mean_absolute_difference_in_changes_between_members_as_percent_of_their_mean_size": 24.5}}}, {"quantity": "the largest rise on the whole way from the reactants to the products, any desorption included, in eV", "methods_and_checks": ["Plane-wave PAW DFT on slabs in the DFT code, with no zero-point terms. A learned potential proposed the structures, r²SCAN+rVV10 converged them, and any other method is a single point on those. This sort of step missed our check against measurements. Against 4 measured apparent activation energies, of silanes with silica's OH and of water with Al–CH₃, with zero-point terms added, r²SCAN+rVV10 was off by 0.27 eV on average (31% of their mean size), and too low in 2. On the same structures the error was 0.26 eV (30%) in HSE06-D3(BJ), 0.28 eV (33%) in rev-vdW-DF2, 0.48 eV (56%) in RPBE. Of 5 differences over 0.3 eV between those cases, r²SCAN+rVV10 had the right sign in 3, and was off by 0.45 eV (55%) on average. One reference was measured in supercritical CO₂, and one is our slope through two measured rates. No barrier of a metal precursor, or on a nitride, was checked. As a rough test of energies, one molecule's ligand exchanges in r²SCAN+rVV10 released this share of a whole cycle's measured heat, which includes the film's condensation: 72% for Al₂O₃. RPBE has no dispersion term, so can put a state that dispersion binds, as it does a large adsorbed molecule, far too high. The methods' agreement is therefore also counted without it."], "members": [{"member": "Zr(NMe₂)₄", "note": "Its own record lists a doubt.", "r²SCAN+rVV10": 0.45, "rev-vdW-DF2": 0.57, "RPBE": 2.74}, {"member": "ZrCp(NMe₂)₃", "note": "Its own record lists a doubt.", "r²SCAN+rVV10": 1.47, "rev-vdW-DF2": 1.59, "RPBE": 3.41}], "agreement": {"margin": 0.03, "all methods but RPBE": {"on_each_member's_sign": {"agree": 2, "disagree": 0}, "on_each_pair's_order": {"agree": 1, "disagree": 0}}, "all methods": {"on_each_member's_sign": {"agree": 2, "disagree": 0}, "on_each_pair's_order": {"agree": 1, "disagree": 0}}, "rev-vdW-DF2 against r²SCAN+rVV10": {"on_each_member's_sign": {"agree": 2, "disagree": 0}, "on_each_pair's_order": {"agree": 1, "disagree": 0}, "mean_difference": 0.12, "mean_absolute_difference_as_percent_of_the_mean_size": 12.5, "mean_absolute_difference_in_changes_between_members_as_percent_of_their_mean_size": 0.0}, "RPBE against r²SCAN+rVV10": {"on_each_member's_sign": {"agree": 2, "disagree": 0}, "on_each_pair's_order": {"agree": 1, "disagree": 0}, "mean_difference": 2.12, "mean_absolute_difference_as_percent_of_the_mean_size": 220.3, "mean_absolute_difference_in_changes_between_members_as_percent_of_their_mean_size": 34.3}}}, {"quantity": "the saddle's energy from the gas, in eV", "methods_and_checks": ["Plane-wave PAW DFT on slabs in the DFT code, with no zero-point terms. A learned potential proposed the structures, r²SCAN+rVV10 converged them, and any other method is a single point on those. This sort of step missed our check against measurements. Against 4 measured apparent activation energies, of silanes with silica's OH and of water with Al–CH₃, with zero-point terms added, r²SCAN+rVV10 was off by 0.27 eV on average (31% of their mean size), and too low in 2. On the same structures the error was 0.26 eV (30%) in HSE06-D3(BJ), 0.28 eV (33%) in rev-vdW-DF2, 0.48 eV (56%) in RPBE. Of 5 differences over 0.3 eV between those cases, r²SCAN+rVV10 had the right sign in 3, and was off by 0.45 eV (55%) on average. One reference was measured in supercritical CO₂, and one is our slope through two measured rates. No barrier of a metal precursor, or on a nitride, was checked. As a rough test of energies, one molecule's ligand exchanges in r²SCAN+rVV10 released this share of a whole cycle's measured heat, which includes the film's condensation: 72% for Al₂O₃. RPBE has no dispersion term, so can put a state that dispersion binds, as it does a large adsorbed molecule, far too high. The methods' agreement is therefore also counted without it."], "members": [{"member": "Zr(NMe₂)₄", "note": "Its own record lists a doubt.", "r²SCAN+rVV10": -0.53, "rev-vdW-DF2": -0.26, "RPBE": 2.74}, {"member": "ZrCp(NMe₂)₃", "note": "Its own record lists a doubt.", "r²SCAN+rVV10": 0.51, "rev-vdW-DF2": 0.78, "RPBE": 3.41}], "agreement": {"margin": 0.03, "all methods but RPBE": {"on_each_member's_sign": {"agree": 2, "disagree": 0}, "on_each_pair's_order": {"agree": 1, "disagree": 0}}, "all methods": {"on_each_member's_sign": {"agree": 1, "disagree": 1}, "on_each_pair's_order": {"agree": 1, "disagree": 0}}, "rev-vdW-DF2 against r²SCAN+rVV10": {"on_each_member's_sign": {"agree": 2, "disagree": 0}, "on_each_pair's_order": {"agree": 1, "disagree": 0}, "mean_difference": 0.27, "mean_absolute_difference_as_percent_of_the_mean_size": 51.9, "mean_absolute_difference_in_changes_between_members_as_percent_of_their_mean_size": 0.0}, "RPBE against r²SCAN+rVV10": {"on_each_member's_sign": {"agree": 1, "disagree": 1}, "on_each_pair's_order": {"agree": 1, "disagree": 0}, "mean_difference": 3.09, "mean_absolute_difference_as_percent_of_the_mean_size": 593.3, "mean_absolute_difference_in_changes_between_members_as_percent_of_their_mean_size": 35.6}}}, {"quantity": "the adsorption energy, in eV", "methods_and_checks": ["Plane-wave PAW DFT on slabs in the DFT code, with no zero-point terms. A learned potential proposed the structures, r²SCAN+rVV10 converged them, and any other method is a single point on those. This sort of step missed our check against measurements. Against 4 measured apparent activation energies, of silanes with silica's OH and of water with Al–CH₃, with zero-point terms added, r²SCAN+rVV10 was off by 0.27 eV on average (31% of their mean size), and too low in 2. On the same structures the error was 0.26 eV (30%) in HSE06-D3(BJ), 0.28 eV (33%) in rev-vdW-DF2, 0.48 eV (56%) in RPBE. Of 5 differences over 0.3 eV between those cases, r²SCAN+rVV10 had the right sign in 3, and was off by 0.45 eV (55%) on average. One reference was measured in supercritical CO₂, and one is our slope through two measured rates. No barrier of a metal precursor, or on a nitride, was checked. As a rough test of energies, one molecule's ligand exchanges in r²SCAN+rVV10 released this share of a whole cycle's measured heat, which includes the film's condensation: 72% for Al₂O₃. RPBE has no dispersion term, so can put a state that dispersion binds, as it does a large adsorbed molecule, far too high. The methods' agreement is therefore also counted without it."], "members": [{"member": "Zr(NMe₂)₄", "note": "Its own record lists a doubt.", "r²SCAN+rVV10": -0.98, "rev-vdW-DF2": -0.83, "RPBE": 0.8}, {"member": "ZrCp(NMe₂)₃", "note": "Its own record lists a doubt.", "r²SCAN+rVV10": -0.96, "rev-vdW-DF2": -0.81, "RPBE": 0.7}], "agreement": {"margin": 0.03, "all methods but RPBE": {"on_each_member's_sign": {"agree": 2, "disagree": 0}, "on_each_pair's_order": {"agree": 0, "disagree": 0, "too_close_to_tell": 1}}, "all methods": {"on_each_member's_sign": {"agree": 0, "disagree": 2}, "on_each_pair's_order": {"agree": 0, "disagree": 0, "too_close_to_tell": 1}}, "rev-vdW-DF2 against r²SCAN+rVV10": {"on_each_member's_sign": {"agree": 2, "disagree": 0}, "on_each_pair's_order": {"agree": 0, "disagree": 0, "too_close_to_tell": 1}, "mean_difference": 0.15, "mean_absolute_difference_as_percent_of_the_mean_size": 15.5, "mean_absolute_difference_in_changes_between_members_as_percent_of_their_mean_size": null}, "RPBE against r²SCAN+rVV10": {"on_each_member's_sign": {"agree": 0, "disagree": 2}, "on_each_pair's_order": {"agree": 0, "disagree": 0, "too_close_to_tell": 1}, "mean_difference": 1.72, "mean_absolute_difference_as_percent_of_the_mean_size": 177.3, "mean_absolute_difference_in_changes_between_members_as_percent_of_their_mean_size": null}}}, {"quantity": "the reaction energy, in eV", "methods_and_checks": ["Plane-wave PAW DFT on slabs in the DFT code, with no zero-point terms. A learned potential proposed the structures, r²SCAN+rVV10 converged them, and any other method is a single point on those. This sort of step missed our check against measurements. Against 4 measured apparent activation energies, of silanes with silica's OH and of water with Al–CH₃, with zero-point terms added, r²SCAN+rVV10 was off by 0.27 eV on average (31% of their mean size), and too low in 2. On the same structures the error was 0.26 eV (30%) in HSE06-D3(BJ), 0.28 eV (33%) in rev-vdW-DF2, 0.48 eV (56%) in RPBE. Of 5 differences over 0.3 eV between those cases, r²SCAN+rVV10 had the right sign in 3, and was off by 0.45 eV (55%) on average. One reference was measured in supercritical CO₂, and one is our slope through two measured rates. No barrier of a metal precursor, or on a nitride, was checked. As a rough test of energies, one molecule's ligand exchanges in r²SCAN+rVV10 released this share of a whole cycle's measured heat, which includes the film's condensation: 72% for Al₂O₃. RPBE has no dispersion term, so can put a state that dispersion binds, as it does a large adsorbed molecule, far too high. The methods' agreement is therefore also counted without it."], "members": [{"member": "Zr(NMe₂)₄", "note": "Its own record lists a doubt.", "r²SCAN+rVV10": -1.51, "rev-vdW-DF2": -1.27, "RPBE": 0.58}, {"member": "ZrCp(NMe₂)₃", "note": "Its own record lists a doubt.", "r²SCAN+rVV10": -0.57, "rev-vdW-DF2": -0.36, "RPBE": 1.21}], "agreement": {"margin": 0.03, "all methods but RPBE": {"on_each_member's_sign": {"agree": 2, "disagree": 0}, "on_each_pair's_order": {"agree": 1, "disagree": 0}}, "all methods": {"on_each_member's_sign": {"agree": 0, "disagree": 2}, "on_each_pair's_order": {"agree": 1, "disagree": 0}}, "rev-vdW-DF2 against r²SCAN+rVV10": {"on_each_member's_sign": {"agree": 2, "disagree": 0}, "on_each_pair's_order": {"agree": 1, "disagree": 0}, "mean_difference": 0.225, "mean_absolute_difference_as_percent_of_the_mean_size": 21.6, "mean_absolute_difference_in_changes_between_members_as_percent_of_their_mean_size": 3.2}, "RPBE against r²SCAN+rVV10": {"on_each_member's_sign": {"agree": 0, "disagree": 2}, "on_each_pair's_order": {"agree": 1, "disagree": 0}, "mean_difference": 1.93, "mean_absolute_difference_as_percent_of_the_mean_size": 186.1, "mean_absolute_difference_in_changes_between_members_as_percent_of_their_mean_size": 33.0}}}]}